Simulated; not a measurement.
{"formula": "LaPd2Al", "space_group": "P6_3/mmc", "property": "plasma frequency and Fermi velocity", "method": {"name": "r²SCAN", "program": "The DFT code and BoltzTraP2 26.3.1", "known_error": "In our tests on 28 metals, its plasma frequencies missed the measured ones by 13% in the median and were mostly too high, most of all in the magnets Fe and FeSn, at 1.7 and 2.6 times the measured."}, "notes": ["BoltzTraP2 interpolated the bands from 1610 irreducible k-points. The sums over the Fermi surface are at 300 K, without spin–orbit coupling. The plasma frequency is Drude's, unscreened. All electrons are taken to have one mean free path λ, which isn't calculated. Correlations that make electrons heavier are left out."], "structure": {"cell": {"a": 4.409, "c": 9.893}, "sites": [["La", "2c", "1/3", "2/3", 0.25], ["Pd", "4f", "1/3", "2/3", 0.5637], ["Al", "2a", 0, 0, 0]], "relaxed_in": "r²SCAN", "starting_structure": "a calculated one from the Alexandria database"}, "values": {"plasma_frequency_eV": 4.78, "rms_fermi_velocity_1e5_m_per_s": 5.95, "resistivity_times_mean_free_path_1e-16_ohm_m2": 13.5, "lowest_plasma_frequency_eV": 3.59, "highest_plasma_frequency_eV": 5.28, "resistivity_times_mean_free_path_along_best_axis_1e-16_ohm_m2": 11.7, "resistivity_times_mean_free_path_along_worst_axis_1e-16_ohm_m2": 20.1}, "ground_state": {"method": "r²SCAN", "program": "dft", "energy_above_hull_meV_per_atom": 0, "magnetic_order": "none"}, "notes_on_the_results": {"notes": ["The plasma frequency is 5.28 eV in the ab plane and 3.59 along c, with a root mean square of 4.78. On their own k-mesh, these sums have 0.51 states per eV and atom at the Fermi level.", "The resistivity times λ is 11.7 × 10⁻¹⁶ Ω m² in the ab plane and 20.1 along c, with a harmonic mean of 13.5."]}, "run_times": {"this_property": ["r²SCAN single point with band energies, 2 runs (8 atoms, 324 k-points): 14 s (bands at 48 k-points) and 19 s (bands at 108 k-points) on 4 vCPUs (AMD EPYC).", "r²SCAN single point with band energies, 8 runs (8 atoms, 324 k-points): from 9 s (bands at 288 k-points) to 17 s (bands at 637 k-points) on 16 vCPUs (AMD EPYC), summing to 1.7 min.", "BoltzTraP2, band interpolation and Boltzmann transport, 5 runs (8 atoms, 6 bands): from 7 s (108 irreducible k-points) to 36 s (1,610 irreducible k-points) on 4 vCPUs (AMD EPYC), summing to 74 s.", "Together these used 34 vCPU-minutes."]}}